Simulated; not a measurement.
{"property": "formation energy and charge levels of a defect in a 2D semiconductor or insulator", "host": "monolayer SnSe₂ (1T)", "formula": "SnSe2", "defect": "the atoms of NH on a site of Se", "symbol": "NH_Se", "series": ["Groups on a site of Se, in monolayer SnSe₂, with what is put in changing", "Monolayers with NH on the site of an anion, with the host changing"], "method": "Plane-wave PAW DFT in our DFT code, on a free-standing monolayer that repeats only in its plane, with no symmetry and no vibrations. r²SCAN+rVV10 made 99 rough relaxations in a cell of 36 sites at one k-point, from different sites, remade bonds, random moves and net spins, and from the lowest neutral shapes among 120 relaxations in a learned potential. The search had no starts from the learned potential PET-MAD. In 3,051 other cases its starts gave a neutral form over 0.1 eV (4% of a typical gap) below the other first starts' in 1.0%, and such a form of another defect in 2.4%. That test covered only neutral states. r²SCAN+rVV10 relaxed the lowest few at each charge in the main cell of 108 sites at Γ, and HSE06, which has no dispersion here, relaxed the lowest few of those, and each charge's shape at the next. r²SCAN+rVV10 also tried HSE06's lowest. rev-vdW-DF2 relaxed only r²SCAN+rVV10's lowest, or failing that HSE06's. Each of these three functionals has its own lattice, which is held. Forces were brought under 0.025 eV/Å. The charges from −2 to +2 were tried. The screened hybrid is a single point on HSE06's structure. It is r²SCAN with a share of exact exchange that follows the sheet's calculated screening, from 10% at short range to 100% at long range. Spin–orbit coupling is only in the values that name it, which are single points with any moment along the normal. Each listed charge's lowest state in the main cell was tested by our DFT code's search for lower electronic states. A charged cell is corrected to a lone defect by our own form of the dielectric-slab correction (after Komsa and others, Phys. Rev. X 4, 031044), with r²SCAN+rVV10's static polarisabilities and the far atoms' potentials. The large cell has 192 sites.", "lab_check_and_known_error": "This kind missed its lab check for levels, sites and ionisation energies, and passed it for the type of doping. The levels were measured by tunnelling in Mo and W dichalcogenides on substrates, while these sheets are free, and are themselves uncertain by 0.1 to 0.35 eV. With spin–orbit shifts added, HSE06's one-electron levels missed 21 measured depths by 0.30 eV on average (14% of the gap, against a mark of 10%), mostly by being shallower, and ordered 87% of clearly different pairs rightly. Its charge transition levels missed 12 by 0.29 eV (15%), the screened hybrid's by 0.27 (14%), and both ordered only 55% rightly. HSE06 had the measured type of doping in 24 of 26 cases, and the site, shape or spin in 10 of 14, some of them measured on thicker crystals, and two hosts' ionisation energies missed by 3% on average. Before doubtful measurements were set aside those were 25 of 29, 10 of 15 and, for three hosts, 6%. No formation energy was checked against a measurement. In r²SCAN+rVV10, and mostly in Mo and W dichalcogenides, a cell about twice as large moved formation energies and levels by 0.02 eV on average (under 1% of the mean energy or gap), though a shallow carrier's can move by 0.2. In that functional VASP repeated 49 formation energies to 0.02 eV on average (0.7% of their mean size), and 99 levels to under 0.01 eV (0.3% of the gap). In 59 cases from across this kind, a search with three times the starts found an HSE06 state that was over 0.1 eV lower (4% of a typical gap) at 10 of 195 charges, by up to 0.85 eV, though at none in a Mo or W dichalcogenide.", "definitions": "A defect counts as named while its guests stay near their sites and no other atom leaves its own by most of a bond. Other defects of the same atoms, such as swaps, weren't searched in full. Charge transition levels are thermodynamic, between the lowest shapes and spins found at each charge, and include the weakly screened energy of charging a sheet in vacuum. Of the band gaps, only the screened hybrid's and G₀W₀'s have that energy too, so a level just beyond another method's edge (a negative depth) can be inside a free sheet's gap. The screened hybrid's depths can be a few tenths of an eV too large, as its gap is mostly wider than G₀W₀'s and lacks spin–orbit coupling. A substrate or a dielectric would narrow the gap, and make donors and acceptors shallower. A carrier spreads over the cell if its mean weight on the outer half of the atoms is over 60% of that on all. A charge that is only such a carrier isn't counted, and a method that doesn't hold a charge has no value for its levels. A defect that is positive at mid-gap acts as a donor, and one that is negative as an acceptor, while a neutral one may still be a deep trap. There two charges are given where a level lies within 0.1 eV, and a neutral defect's spread carrier counts as given up. The screening length is 2π times the in-plane polarisability. One-electron levels are Kohn–Sham eigenvalues above that method's valence band, aligned by the far atoms with no charge correction. They're among the ten bands on either side of the last filled one, less those that spread over the cell. Without spin or spin–orbit coupling each holds two electrons. HSE06's solid reservoirs have r²SCAN+rVV10's cells, which are scaled to its own minimum unless they hold layers, chains or molecules. In a limit that is rich in one of the host's elements, the monolayer sets the other's, and no further compound is considered. A method in which the monolayer is unstable against its elements has no such limits. Heights count from the bent sheet, and nearest atoms are in Å from the defect's middle, with z along the normal. Moments are Hirshfeld's. A small v is a vacancy.", "notes": ["In HSE06 the level to the charge +1 lies well inside the valence band, and isn't listed.", "At the charge -1, r²SCAN+rVV10 didn't hold a further electron at the defect.", "At the charge -2, r²SCAN+rVV10 didn't hold a further electron at the defect.", "In the screened hybrid the charge +2 isn't listed as stable, since it's the lowest only at Fermi levels where the perfect sheet itself traps carriers, or within 0.05 eV of those."], "host_values": {"lattice_constants_Å": {"HSE06": [3.823], "r²SCAN+rVV10": [3.815], "rev-vdW-DF2": [3.848]}, "bonds_in_HSE06_Å": {"Sn–Se": [2.7]}, "band_gap_eV": {"HSE06": 1.52, "screened hybrid": 2.36, "r²SCAN+rVV10": 1.1, "rev-vdW-DF2": 0.71, "r²SCAN+rVV10 with spin–orbit coupling": 1.08, "G₀W₀ from r²SCAN, on HSE06's structure": 2.19}, "valence_band_from_the_vacuum_eV": {"HSE06": -6.58, "screened hybrid": -7.05, "r²SCAN+rVV10": -6.34, "rev-vdW-DF2": -6.17, "r²SCAN+rVV10 with spin–orbit coupling": -6.29}, "static_screening_length_in_r²SCAN+rVV10_Å": 57.8, "carriers_trapped_by_the_perfect_sheet": {"about": "In the same cells and methods, the sheet with no defect was searched for a pair of holes or of electrons that traps itself, from joined atoms and broken bonds, and in HSE06 for a single carrier, from a few distortions. A positive depth means that they are lower trapped than in the band, and a negative one that the state is metastable. No barrier to trapping was calculated, and none of this was checked against a measurement.", "states": [{"carriers": "two holes", "structure_in_HSE06": "Of the host's atoms, these have drawn together: Se–Se from 3.82 to 2.39 Å. Of the host's atoms, these have drawn apart: Se–Sn from 2.70 to 3.85 Å (×2). The sheet bends by 0.2 Å across the cell.", "transition": "(+2/0)", "above_the_valence_band_eV": {"HSE06": -0.08, "screened hybrid": 0.24, "r²SCAN+rVV10": -0.44}}]}, "formation_energy_eV_per_formula_unit": {"HSE06": -1.22, "r²SCAN+rVV10": -1.11, "rev-vdW-DF2": -0.81}}, "formation_energy_when_neutral_eV": {"from N₂ gas, H₂ gas and solid Se (P3_121)": {"HSE06": 0.61, "r²SCAN+rVV10": 0.34, "rev-vdW-DF2": 0.39, "r²SCAN+rVV10 in the large cell": 0.34}, "on the two limits": "They are lower bounds, since a guest's own compounds with the host's elements may form first, which can raise them by several eV.", "Sn-rich, with N from N₂ gas and H from H₂ gas": {"HSE06": 0.0, "r²SCAN+rVV10": -0.22, "rev-vdW-DF2": -0.01}, "Se-rich, with N from N₂ gas and H from H₂ gas": {"HSE06": 0.61, "r²SCAN+rVV10": 0.34, "rev-vdW-DF2": 0.39}}, "charge_with_the_Fermi_level_at_mid_gap": {"HSE06": "0", "screened hybrid": "0", "r²SCAN+rVV10": "0", "rev-vdW-DF2": "0"}, "charges_stable_within_the_gap": {"HSE06": [0], "screened hybrid": [0]}, "charge_transition_levels": [{"transition": "(+2/0)", "from_the_vacuum_eV": {"HSE06": -6.67, "screened hybrid": -6.82, "r²SCAN+rVV10": -6.79, "rev-vdW-DF2": -6.66, "r²SCAN+rVV10 with spin–orbit coupling": -6.78, "r²SCAN+rVV10 in the large cell": -6.83}, "above_the_valence_band_eV": {"HSE06": -0.09, "screened hybrid": 0.23, "r²SCAN+rVV10": -0.45, "rev-vdW-DF2": -0.48, "r²SCAN+rVV10 with spin–orbit coupling": -0.49, "r²SCAN+rVV10 in the large cell": -0.49}, "below_the_conduction_band_eV": {"HSE06": 1.62, "screened hybrid": 2.13, "r²SCAN+rVV10": 1.56, "rev-vdW-DF2": 1.2, "r²SCAN+rVV10 with spin–orbit coupling": 1.57, "r²SCAN+rVV10 in the large cell": 1.59}, "notes_on_the_results": {"caution": ["In HSE06 and the screened hybrid the perfect sheet's own level for trapped holes is deeper than this one or within 0.2 eV of it, so in this step the defect holds them little better, if at all."]}}], "agreement_of_the_methods": "HSE06, r²SCAN+rVV10 and rev-vdW-DF2 agree on the sign of the formation energy from the elements, and span 0.27 eV, or 44% of the largest. HSE06, screened hybrid, r²SCAN+rVV10 and rev-vdW-DF2 agree on its charge at mid-gap. From the vacuum, the 4 functionals' (+2/0) levels span 0.16 eV, or 11% of HSE06's gap.", "states": [{"charge": 2, "method": "HSE06", "net_spin_μB": 0, "structure": "One N lies 0.82 Å inwards and 0.06 Å sideways from a site of Se, with 1 H at 1.02 Å and 3 Sn at 2.22 and 2.25 (×2) Å. One H lies 0.20 Å outwards and 0.20 Å sideways from a site of Se, with 1 N at 1.02 Å. Of the host's atoms, these have drawn together: Se–Se from 3.82 to 2.41 Å. Of the host's atoms, these have drawn apart: Se–Sn from 2.70 to 3.94 Å and Se–Sn from 2.70 to 3.95 Å. The sheet bends by 0.2 Å across the cell.", "Bader_charges_e": ["N -1.39", "H +0.39"], "one_electron_levels_in_the_gap_eV": {"HSE06": [], "r²SCAN+rVV10 with spin–orbit coupling": []}, "charge_correction_eV": 2.19, "nearest_atoms": ["N 0.00 -0.07 0.64", "H 0.00 0.07 1.65", "Sn 0.00 -2.22 0.08", "Sn 1.72 1.01 -0.31", "Sn -1.72 1.01 -0.31", "Se 1.21 -1.06 -2.12", "Se -1.21 -1.06 -2.12", "Se 0.00 2.35 -1.85", "Se -1.86 3.08 1.39", "Se 1.86 3.08 1.39", "Se 3.57 -0.12 1.31", "Se -3.57 -0.12 1.31", "Se 1.87 -3.29 1.62", "Se -1.87 -3.29 1.62"]}, {"charge": 0, "method": "HSE06", "net_spin_μB": 0, "structure": "One N lies 0.77 Å inwards from a site of Se, with 1 H at 1.02 Å and 3 Sn at 2.24 Å. One H lies 0.25 Å outwards from a site of Se, with 1 N at 1.02 Å.", "Bader_charges_e": ["N -1.40", "H +0.38"], "one_electron_levels_in_the_gap_eV": {"HSE06": [], "r²SCAN+rVV10 with spin–orbit coupling": []}, "nearest_atoms": ["N 0.00 0.00 0.67", "H 0.00 0.00 1.69", "Sn 0.00 -2.07 -0.17", "Sn -1.80 1.03 -0.17", "Sn 1.79 1.03 -0.17", "Se -1.96 -1.13 -1.76", "Se 1.95 -1.13 -1.76", "Se 0.00 2.25 -1.76", "Se -1.85 3.21 1.45", "Se 1.86 -3.20 1.45", "Se 1.84 3.21 1.45", "Se -3.71 -0.01 1.45", "Se 3.70 -0.01 1.45", "Se -1.86 -3.21 1.45"], "next_states_found": [{"higher_by_eV": {"HSE06": 2.01}, "net_spin_μB": 0, "structure": "One N lies 0.82 Å inwards and 0.05 Å sideways from a site of Se, with 1 H at 1.02 Å and 3 Sn at 2.22 and 2.25 (×2) Å. One H lies 0.20 Å outwards and 0.19 Å sideways from a site of Se, with 1 N at 1.02 Å. Of the host's atoms, these have drawn together: Se–Se from 3.82 to 2.42 Å. Of the host's atoms, these have drawn apart: Se–Sn from 2.70 to 3.86 Å (×2). The sheet bends by 0.2 Å across the cell."}]}], "lowest_neutral_shapes_of_the_search": [{"method": "r²SCAN+rVV10, roughly, in the small cell", "above_the_lowest_eV": 0.0, "net_spin_μB": 0, "structure": "One N lies 0.76 Å inwards from a site of Se, with 1 H at 1.02 Å and 3 Sn at 2.24 Å. One H lies 0.26 Å outwards from a site of Se, with 1 N at 1.02 Å."}, {"method": "r²SCAN+rVV10, roughly, in the small cell", "above_the_lowest_eV": 1.35, "net_spin_μB": 0, "structure": "One N lies 1.16 Å inwards from a site of Se, with 1 H at 1.03 Å and 3 Sn at 2.24 Å. One H lies 2.19 Å inwards from a site of Se, with 1 N at 1.03 Å."}, {"method": "r²SCAN+rVV10, roughly, in the small cell", "above_the_lowest_eV": 2.36, "net_spin_μB": 0, "structure": "One N lies 0.94 Å inwards and 0.08 Å sideways from a site of Se, with 3 Sn at 2.10 and 2.13 (×2) Å. One H lies 0.28 Å beyond the sheet's outer plane of atoms, leaning from its nearest atom, with 1 Se at 1.48 Å. Around a taken site of Se, Sn–Sn has closed from 3.82 to 3.33 Å. Of the host's atoms, these have drawn apart: Se–Sn from 2.71 to 3.79 Å."}], "run_times": ["r²SCAN+rVV10 single point in our DFT code (36 atoms): 18 s on 4 vCPUs (AMD EPYC).", "r²SCAN+rVV10 rough relaxations of the search, up to eight in turn, in our DFT code, 18 runs (37 atoms): 112 to 1,792 s each on 4 vCPUs (AMD EPYC, AMD EPYC 9755).", "relaxations with a learned potential, and not DFT (37 atoms): 3 s on one shared H100.", "r²SCAN+rVV10 single point in our DFT code, 5 runs (108 to 109 atoms): 64 to 264 s each on 16 vCPUs (AMD EPYC, AMD EPYC 9755).", "r²SCAN+rVV10 relaxation in our DFT code, 9 runs (109 atoms): 206 to 670 s each on 16 vCPUs (AMD EPYC 9755, Intel Xeon 6975P-C).", "HSE06 single point in our DFT code (108 atoms): 17 s on one H200.", "HSE06 relaxation in our DFT code, 6 runs (109 atoms): 15 to 32 s each on one H100.", "HSE06 search for a lower electronic state in our DFT code, 3 runs (109 atoms): 60 to 65 s each on one H100.", "r²SCAN+rVV10 search for a lower electronic state in our DFT code, 3 runs (109 atoms): 384 to 671 s each on 16 vCPUs (AMD EPYC 9755).", "screened hybrid single point in our DFT code (108 atoms): 58 s on one H200.", "screened hybrid single point with a search for a lower electronic state in our DFT code, 3 runs (109 atoms): 75 to 175 s each on one H100.", "rev-vdW-DF2 single point in our DFT code (108 atoms): 41 s on 16 vCPUs (AMD EPYC).", "rev-vdW-DF2 relaxation with a search for a lower electronic state in our DFT code, 3 runs (109 atoms): 203 to 597 s each on 16 vCPUs (AMD EPYC 9755, Intel Xeon 6975P-C).", "r²SCAN+rVV10 spin–orbit single point in our DFT code (108 atoms): 20 s on one H200.", "r²SCAN+rVV10 spin–orbit single point with a search for a lower electronic state in our DFT code, 3 runs (109 atoms): 16 to 55 s each on one H100.", "r²SCAN+rVV10 single point in our DFT code (192 atoms): 17 s on one H100.", "r²SCAN+rVV10 relaxation in our DFT code, 3 runs (193 atoms): 21 to 47 s each on one H100."]}